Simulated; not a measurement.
{"formula": "Pd3AgSb8", "space_group": "R-3", "property": "Mössbauer parameters", "of": {"nucleus": "121Sb"}, "method": {"name": "r²SCAN", "program": "dft", "known_error": "In our tests its isomer shifts missed 16 measured ones by 0.5 mm/s on average, and its quadrupole couplings missed 83 measured ones of various elements, three of them Sb's, by 10% in the median."}, "notes": ["The parameters are for atoms at rest. Velocities are for the γ ray of 37.13 keV. The coupling is eQVzz, for the ground level's tabulated quadrupole moment Q of −543 mb (Stone, IAEA, INDC(NDS)-0833, 2021). A site's number counts its element's sites in the structure's order.", "The isomer shift is against InSb, from the density at the nucleus by a straight line that is fitted to the measured shifts of 16 sites. In our tests that line put InSb itself at +0.47 mm/s, and not at zero. How well it ranks similar crystals hasn't been tested.", "Spin–orbit coupling is left out, which can move the gradients at and beside Sb. In our tests it moved some heavy elements' by next to nothing, and Bi's in Bi₂Se₃ by over half."], "values": {"sites": {"Sb1": {"isomer_shift_mm_per_s": -1.25, "quadrupole_coupling_mm_per_s": -1.77, "Vzz_1e21_V_per_m2": 4.04, "asymmetry": 0, "Vzz_axis": "along c (towards a neighbouring Sb)"}, "Sb2": {"isomer_shift_mm_per_s": -1.48, "quadrupole_coupling_mm_per_s": 2.56, "Vzz_1e21_V_per_m2": -5.85, "asymmetry": 0.49, "Vzz_axis": "at 33° to its shortest bond (to Pd)"}}, "mean_isomer_shift_mm_per_s": -1.42}, "structure": {"cell": {"a": 9.302, "c": 11.421}, "sites": [["Pd", "9d", 0.5, 0, 0.5], ["Ag", "3b", 0, 0, 0.5], ["Sb", "6c", 0, 0, 0.1254], ["Sb", "18f", 0.0016, 0.2582, 0.6281]], "relaxed_in": "r²SCAN", "starting_structure": "a guess, made by putting other elements into another crystal's structure, and relaxing or resizing it with learned potentials"}, "ground_state": {"method": "r²SCAN", "program": "dft", "energy_above_hull_meV_per_atom": 42, "magnetic_order": "none"}, "notes_on_the_results": {"notes": ["By Löwdin's projections, Sb1's valence shell holds 1.73 s and 3.26 p electrons, of which the p orbital along the axis of Vzz holds 1.01 electrons, and the two across it 1.13 each on average; Sb2's valence shell holds 1.75 s and 3.30 p electrons, of which the p orbital along the axis of Vzz holds 1.14 electrons, and the two across it 1.08 each on average. These counts move charge from anions to cations, so they compare only between sites with like neighbours, and to about 0.03 electron. In our tests an imbalance of under 0.2 electron followed the gradient poorly. In a few test crystals an s electron was worth about −19 mm/s of shift, and a p electron +1."]}, "run_times": {"this_property": ["r²SCAN single point with electric field gradients, 2 runs (12 atoms): 7 s (324 k-points) and 25 s (686 k-points) on 16 vCPUs.", "r²SCAN single point (12 atoms, 324 k-points): 17 s on 16 vCPUs (AMD EPYC).", "Together these used 13 vCPU-minutes."]}}